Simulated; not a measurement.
{"formula": "Gd2O2(CO3)", "space_group": "Cmcm", "property": "refractive index and optical absorption", "method": {"name": "r²SCAN by independent particles, moved to HSE06's gap, without excitons, local fields, phonons or spin–orbit coupling", "program": "dft", "known_error": "We have no test on magnets, and in our tests on 54 other crystals with direct gaps over 1.2 eV, it missed the refractive index measured below the gap by 3% on average."}, "notes": ["In a magnet one shift for all transitions is crude, and those within an ion's own shell, which colour many such crystals, are missing. r²SCAN misplaces the f levels of Gd, so the transitions from or to them are unreliable.", "Coordinates of k are in the reciprocal axes of the conventional cell.", "The remaining notes are on the crystal's structure and ground state.", "The gap in r²SCAN is typically 20 to 30% too narrow, by our tests.", "r²SCAN can choose the wrong magnetic order, or give one to a crystal that really has none."], "structure": {"cell": {"a": 3.826, "b": 6.915, "c": 15.305}, "sites": [["Gd", "8f", 0, 0.1651, 0.0939], ["C", "4c", 0, 0.428, 0.25], ["O", "4c", 0, 0.2444, 0.25], ["O", "8f", 0, 0.1638, 0.5574], ["O", "8f", 0, 0.4843, 0.6757]], "relaxed_in": "r²SCAN", "starting_structure": "a calculated one, made by putting other elements into a structure from the Materials Project or the Crystallography Open Database and relaxing it with the learned potential PET-OMat"}, "values": {"refractive_index_at_long_wavelengths": 1.87, "electronic_permittivity": 3.5, "refractive_index_at_589_nm": 1.89, "refractive_index_at_589_nm_by_polarisation": {"along a": 1.83, "along b": 1.93, "along c": 1.92}, "birefringence_at_long_wavelengths": 0.088, "birefringence_at_589_nm": 0.093, "abbe_number": 51, "onset_of_direct_absorption_at_1_per_μm_eV": 6.19, "onset_above_band_gap_eV": 0.35, "onset_of_direct_absorption_at_10_per_μm_eV": 6.5, "direct_absorption_at_589_nm_per_μm": 0, "efficiency_of_an_ideal_solar_cell_0.5_μm_thick_by_direct_absorption_percent": 0.0}, "ground_state": {"method": "r²SCAN", "program": "dft", "energy_above_hull_meV_per_atom": 0, "magnetic_order": "antiferromagnetic"}, "notes_on_the_results": {"notes": ["Every transition is moved up by 1.40 eV, which makes the least direct gap 5.84 eV, as in HSE06. That is also its band gap.", "The transition across r²SCAN's least direct gap, at a point near k = (0.29, 1, 0), is forbidden or nearly so: its Kane energy 2|p|²/m is under 0.01 eV. The first transition at that point whose mean Kane energy is 1 eV or more lies 1.66 eV higher.", "Direct absorption that is under 1 per μm, but can still matter in a thick piece, begins at the least direct gap of 5.84 eV.", "The polarisations' onsets lie close together: their spread, from where one reaches 1 per μm to where all do, is 0.04 eV.", "Up to 13 eV, the mean ε₂, smoothed by 0.1 eV, has peaks of 4.9 at 8.8 eV, 4.9 at 10.6 eV and 4.4 at 11.9 eV.", "The onsets share the error of HSE06's gap. In our tests on crystals other than halides to which it gave 4 to 6 eV, HSE06 missed 14 measured band gaps by 0.4 eV on average, nearly always too narrow, and 28 edges of absorption by as much, either way."]}, "run_times": {"this_property": ["HSE06 single point with band energies (16 atoms, 30 k-points, bands at 7 k-points, spin-polarised): 25 s on 16 vCPUs (AMD EPYC).", "r²SCAN single point with independent-particle optics (16 atoms, 200 k-points, 100-point k-mesh for the optics, 164 bands, k·p interpolation between the k-points, spin-polarised): 64 s on 16 vCPUs (AMD EPYC).", "r²SCAN single point with independent-particle optics (16 atoms, 200 k-points, 1 k-point for the optics, 75 empty bands, spin-polarised): 67 s on 16 vCPUs (AMD EPYC).", "Together these used 42 vCPU-minutes."]}}